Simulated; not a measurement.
{"film": "amorphous In–Zn oxide (In:Zn = 1:3)", "defect": "an oxygen vacancy", "series": "Oxygen vacancies in amorphous In–Zn oxide (In:Zn = 1:3), from site to site", "method": "Plane-wave PAW DFT in our DFT code, at the one k-point (¼, ¼, ¼) and at the film's own fixed lattice. r²SCAN found the structures, with the middle of a smooth cutoff at 330 eV in the searches and then at 540 eV. HSE06, DD-PBE0 and HISS are single points at those structures, at 510 eV. DD-PBE0 has 1/ε∞ = 0.252 of exact exchange, by the film's calculated ε∞, and HISS is a double range-separated hybrid. An even number of electrons was relaxed without spin, and then tested for a lower magnetic state in r²SCAN, but in the hybrids only at saddles with a narrow gap. \"HSE06, relaxed\" is no single point, but has each structure converged again in HSE06. At each charge DFT relaxed starting structures about the site, and for a full shell that stayed there a learned potential proposed more. The lowest form at the site was taken, which needn't be the lowest in the cell. Where hops were searched, it then settled, step by step, into any lower minimum that it reaches with its electrons kept, either over less than 0.2 eV or, if that minimum is no hop away, by a way no higher than its lowest hop. Values are for the settled form unless they say otherwise. A vacancy lies at that O site of the perfect film which is left over when all O are matched to those by the least movement, so it can move while trapped electrons stay on some of the same metals. An ionised one often settles at another site, and its main level then includes that move. Annealing, which wasn't done, would let an ionised one find lower sites and the glass close up further about it, and so raise its levels. A formation energy has the Fermi level at the conduction edge, counts O from ½O₂ and H from ½H₂ at rest, and has Kumagai and Oba's correction for a charge's images. A level (q/q′) is the Fermi level at which those charges tie. Levels are counted from the same method's conduction edge in the perfect cell, with its atoms at rest, so a negative one is in the gap and a positive one in the band. That edge is at Γ, from a 2×2×2 mesh. Electrons that spread over more than a quarter of the atoms are the band's, and give no value. Atoms' shares and charges, lengths and harmonic wavenumbers are r²SCAN's. A free energy adds the ideal gas and three modes for each atom that comes or goes, and no other change in the film's vibrations or edges. To see whether the glass itself had relaxed, each full shell's form was undone, with any missing O put back in the best of up to 25 holes. A form one hop away wasn't, and may include such a gain. It's the end of one of the lowest few hops, and others may end lower. In, Ga and Zn count as bonded to O within 2.65, 2.35 and 2.5 Å, and to H within 2.45, 2.2 and 2.25. A bond to O is broken or made if it passes that by 0.15 Å on both sides. Coordinates are in Å from the O, the vacant site, the H or the middle of two H.", "film's_making": "The film is modelled by 7 cubic, periodic and stoichiometric cells of 153 atoms, with no surface and no hydrogen of their own. A learned potential cooled each from a melt, at 30 K/ps from 1,900 to 700 K, at no pressure. Most compositions were cooled more slowly, but those like this one then tend to crystallise. 3 more of this film's cells were dropped for beginning to crystallise. r²SCAN relaxed the cells to zero pressure, though a cube keeps a shear stress of about 1 GPa, and aged them: it put a vacancy (neutral, and +2) or a proton at each O, or a hydride beside each metal atom, relaxed, undid that and relaxed again, and kept any form that was over 0.04 eV lower with no O–O or metal–metal bond. A wider search can still find lower ones. A sputtered or ALD film isn't made so, and its structure may differ.", "known_errors": "At 34 sites r²SCAN's search was repeated with twice the effort and another seed. Of their 60 forms, 49 kept their energy within 0.05 eV. Seven came out lower, by up to 0.4 eV (about 30% of r²SCAN's gap), and four higher, by up to 0.75. Forms in five compositions were relaxed again in cells eight times as large, in r²SCAN at the lower cutoff and with no new search. Some bare vacancies then gave their electrons to the band, and fell by 0.4 to 1.5 eV (30% of r²SCAN's gap or more), so the small cell can hold forms that a film wouldn't. They were all three neutral ones whose filled level lay within 0.3 eV of the conduction edge, three of 13 from there to 0.7, and seven of nine at +1 within 0.6, but none of 13 deeper forms. With electrons kept at the defect, 39 levels moved by 0.05 eV (root mean square; 4% of that gap), and 81 formation energies by 0.06, but 20 others, in which more than five atoms move over 0.5 Å, by 0.18 (15%). At the same structures, 16 r²SCAN levels differed in VASP by 0.04 eV, and 40 formation energies by 0.07 (root mean squares; 3 and 5% of the gap). From each method's conduction edge, 29 levels lay on average 0.57 eV higher in r²SCAN than in the RPA with G₀W₀'s edge, and 0.40 higher in HSE06 (19 and 14% of G₀W₀'s gap). DD-PBE0's and HISS's differed from the RPA's by 2 and 5% of it (root mean squares), though their gaps are 17% wider. Where the ionised vacancy barely stays at its site, how far it settles depends on the search. ", "lab_check": "We found no measured thermodynamic level or formation energy of this defect in an amorphous film, so those and their trends with composition are unchecked. In crystalline ZnO, each method makes the vacancy deep, with no stable +1 charge, as is observed. Its filled level's depth there was 32% (1.0 eV) less than its absorption peak's energy in HSE06, which misses our bar of 0.8 eV, and 9 to 11% less in DD-PBE0 and HISS. With no bar set, 53 neutral vacancies' filled levels in amorphous InGaZnO₄ were compared with the mean optical depths of states in two sorts of transistor, which were put down to vacancies only by comparison with DFT. On average HSE06's were 17 and 31% too shallow, DD-PBE0's 36 and 13% too deep, and HISS's within 15%. HSE06's gap of amorphous InGaZnO₄ is 21% under measured ones, and DD-PBE0's and HISS's are 8 to 9% over.", "cell": {"atoms": "In18 Zn54 O81", "side_Å": 12.42, "film's_density_g/cm³": 6.03}, "site": "cell 7, site 93 (In2Zn2), an O that was chosen at random, apart from its cell's others", "that_O_in_the_perfect_film": {"its_metals_(and_how_many_O_each_has)": "Zn at 1.99 Å (4 O), In at 2.13 Å (6 O), In at 2.17 Å (5 O), Zn at 2.29 Å (5 O)", "Bader_charge_e": -1.28, "electron's_potential_energy_over_the_mean_at_O_eV": 0.23, "atoms_within_3.5_Å_xyz": "O 0.00 0.00 0.00; Zn -1.14 -1.32 -0.96; In -1.18 1.69 -0.52; In 2.01 -0.33 -0.75; Zn -1.08 -0.92 1.80; O -2.20 0.71 1.50; O -1.95 0.13 -2.00; Zn 1.48 2.01 1.37; O 0.66 -1.51 2.51; O 2.80 0.74 0.82; O 1.50 0.26 -2.66; O -1.79 -2.47 0.55; O 0.25 3.20 0.23; O 2.16 -2.39 -0.26; O -0.27 -2.92 -1.77"}, "cell's_gap_eV": {"r²SCAN": 0.84, "HSE06": 1.93, "DD-PBE0": 2.64, "HISS": 2.81, "HSE06, relaxed": 1.99}, "calculated_static_permittivity_in_the_correction": 13.3, "charges": [{"charge": "+2", "starting_structures": "28, of which 2 went to another place or bonding", "film's_change": {"furthest_move": "Zn by 0.92 Å", "move_over_0.5_Å": "2 Zn and 1 O", "bonds_broken": "1 Zn–O", "bonds_made": "2 Zn–O"}, "atoms_within_3.5_Å_xyz": "O -1.35 0.14 -1.71; In -1.34 1.86 -0.56; In 2.26 -0.44 -0.85; Zn -1.30 -1.10 1.79; O -2.08 0.71 1.36; O 2.50 0.59 0.87; O 0.54 -1.49 2.36; Zn 1.42 2.08 1.38; Zn -1.87 -1.66 -1.42; O 1.64 0.26 -2.64; O -1.97 -2.46 0.40; O 0.19 3.16 0.22; O 2.21 -2.44 -0.28; O -0.25 -2.99 -1.76", "formation_energy_eV": {"r²SCAN": 2.35, "HSE06": 2.49, "DD-PBE0": 3.13, "HISS": 3.38, "HSE06, relaxed": 2.54}, "of_which_the_images'_correction_in_r²SCAN_eV": 0.37, "a_lower_form_one_hop_away": {"hop": "the vacancy moves", "barrier_in_r²SCAN_eV": 0.48, "formation_energy_eV": {"r²SCAN": 1.75, "HSE06": 1.99, "DD-PBE0": 2.63, "HISS": 3.0}}}, {"charge": "+1", "starting_structures": "4, of which 3 gave electrons to the conduction band", "trapped_electrons": {"of_the_highest_filled_level": "In with 3 O has 24% (and gains 0.49 e), In with 5 O has 6% (and gains 0.08 e)", "closest_of_those_metals": "In–In at 3.62 Å, against 3.78 in the perfect film"}, "film's_change": {"furthest_move": "O by 1.50 Å", "move_over_0.5_Å": "4 O, 3 Zn and 1 In", "bonds_broken": "3 In–O and 1 Zn–O", "bonds_made": "1 In–O and 4 Zn–O"}, "trapped_electrons'_Kohn–Sham_level_eV": {"r²SCAN": -0.28, "HSE06": -0.79, "DD-PBE0": -1.45, "HISS": -1.26, "HSE06, relaxed": -0.78}, "formation_energy_eV": {"r²SCAN": 3.57, "HSE06": 3.48, "DD-PBE0": 3.81, "HISS": 4.14, "HSE06, relaxed": 3.51}, "of_which_the_images'_correction_in_r²SCAN_eV": 0.09}, {"charge": "0", "starting_structures": "39, of which 23 gave electrons to the conduction band", "trapped_electrons": {"of_the_highest_filled_level": "In with 3 O has 17% (and gains 0.64 e), In with 5 O has 13% (and gains 0.40 e)", "closest_of_those_metals": "In–In at 3.04 Å, against 3.78 in the perfect film"}, "film's_change": {"furthest_move": "Zn by 1.01 Å", "move_over_0.5_Å": "2 Zn, 2 O and 1 In", "bonds_broken": "2 In–O", "bonds_made": "3 Zn–O"}, "atoms_within_3.5_Å_xyz": "In 1.33 -0.23 -0.64; In -1.11 1.58 -0.54; Zn -1.33 -1.14 1.82; O -2.11 0.64 1.48; O 2.60 0.66 0.76; O 0.54 -1.48 2.34; O -1.98 0.14 -2.02; Zn 1.48 2.10 1.35; Zn -1.98 -1.68 -1.46; O 2.19 -2.20 -0.31; O -2.01 -2.48 0.37; O 1.83 0.04 -2.64; O 0.23 3.24 0.19; O -0.29 -2.87 -1.78", "trapped_electrons'_Kohn–Sham_level_eV": {"r²SCAN": -0.33, "HSE06": -0.91, "DD-PBE0": -1.57, "HISS": -1.37, "HSE06, relaxed": -1.01}, "formation_energy_eV": {"r²SCAN": 3.35, "HSE06": 3.08, "DD-PBE0": 3.11, "HISS": 3.53, "HSE06, relaxed": 3.08}}], "level_(+2/0)_from_the_conduction_edge_eV": {"r²SCAN": 0.5, "HSE06": 0.29, "DD-PBE0": -0.01, "HISS": 0.08, "HSE06, relaxed": 0.27}, "that_level_with_the_lower_forms_one_hop_away_eV": {"r²SCAN": 0.8, "HSE06": 0.54, "DD-PBE0": 0.24, "HISS": 0.26}, "stable_charge_at_the_conduction_edge,_before_any_hop": {"r²SCAN": "+2", "HSE06": "+2", "DD-PBE0": "0", "HISS": "+2", "HSE06, relaxed": "+2"}, "those_methods_agree_on_it": false, "levels_with_every_charge_at_the_chosen_site_eV": {"(+2/+1)": {"r²SCAN": 1.22, "HSE06": 0.99, "DD-PBE0": 0.69, "HISS": 0.76, "HSE06, relaxed": 0.97}, "(+1/0)": {"r²SCAN": -0.21, "HSE06": -0.4, "DD-PBE0": -0.71, "HISS": -0.61, "HSE06, relaxed": -0.43}}, "correlation_energy_U_there,_the_second_electron's_level_less_the_first's_eV": {"r²SCAN": -1.44, "HSE06": -1.38, "DD-PBE0": -1.39, "HISS": -1.37, "HSE06, relaxed": -1.4}, "notes": ["At charge +1, in r²SCAN, the highest filled level lies over the conduction edge or within 0.6 eV of it, so in a larger cell the band may take its electrons.", "At charge 0, r²SCAN's search found a way under 0.2 eV high on which it gives electrons to the conduction band.", "At charge 0, the film doesn't go back once the defect is undone, but in r²SCAN stays 0.19 eV over where it began.", "In DD-PBE0, the other charge is the stable one after that hop."], "note_on_the_runs": "A run of rough relaxations has up to four, with the time of all and the steps of the longest.", "run_times": ["rough r²SCAN relaxations of a search, in our DFT code, 34 runs (152 to 153 atoms): 69 to 801 s each on 8 vCPUs (AMD EPYC).", "relaxations with a learned potential, and not DFT, 2 runs (152 atoms): 5 to 8 s each on one shared H100.", "r²SCAN relaxation and single point, in our DFT code, 4 runs (152 to 153 atoms): 218 to 306 s each on 8 vCPUs (AMD EPYC, Intel Xeon).", "single points in HSE06, DD-PBE0, HISS, with the search for lower states, in our DFT code, 3 runs (152 to 153 atoms): 33 to 45 s each on one H200.", "HSE06 relaxation and single point, in our DFT code, 3 runs (152 to 153 atoms): 17 to 32 s each on one H200.", "rough r²SCAN relaxations of a search, in our DFT code (152 atoms): 235 s on 4 vCPUs (Intel Xeon).", "single points in HSE06, DD-PBE0, HISS, with the search for lower states, in our DFT code (152 atoms): 118 s on one H100.", "HSE06 relaxation and single point, in our DFT code (152 atoms): 51 s on one H100.", "the molecule O₂ in each method, in our DFT code (2 atoms): 72 s on one H200.", "r²SCAN force constants by finite differences, in our DFT code (153 atoms): 265 s on 8 vCPUs (AMD EPYC).", "rough r²SCAN relaxations of a search, in our DFT code (153 atoms): 7 s on one H200.", "r²SCAN relaxation and single point, in our DFT code (153 atoms): 12 s on one H200.", "single points in r²SCAN, HSE06, DD-PBE0, HISS, with the search for lower states, in our DFT code (153 atoms): 113 s on one H200.", "single points in HSE06, with the search for lower states, in our DFT code (153 atoms): 38 s on one H200."]}